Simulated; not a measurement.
{"formula": "Bi2SnS4", "space_group": "Pnma", "property": "relaxed structure and formation energy", "method": {"name": "r²SCAN+rVV10", "program": "dft"}, "notes": ["A learned potential took the relaxation's first steps, and DFT finished it. No distortion of lower symmetry was looked for, except any that an order of spins or orbitals brings, so the crystal may be unstable against one.", "The values with spin–orbit coupling rest on a further run, with no atom moved. All the others leave it out. In our tests on four compounds of Pb, formation energies lay 0.12 eV per atom below measured enthalpies on average without the coupling, and 0.03 below with it.", "The hull is built from a list of measured and predicted phases of these elements, in the same method. Most of those were relaxed by a learned potential and then loosely by DFT, which in a few left the potential's cell as it was.", "Without spin–orbit coupling, which lowers free atoms of Tl, Pb, Bi and Po, the cohesive energy is too high.", "A label such as Bi1 counts that element's sites, in the structure's order.", "The formation energy is relative to rhombohedral Bi, grey Sn and orthorhombic S₈.", "Its band edges weren't searched for again with spin–orbit coupling, so its gap with that may be too wide. Its two gaps alone don't show whether spin–orbit coupling has inverted the bands.", "Without spin–orbit coupling, the gap in r²SCAN+rVV10 of a compound of Pb, Bi or Po can be far wider than the real one, as it is in PbTe and Bi₂Te₃.", "With spin–orbit coupling a gap in r²SCAN+rVV10 is usually too narrow, unless the bands are inverted, so it needn't be nearer the real one than the gap without."], "caution": "Some of these results are doubtful; see the notes after them.", "structure": {"cell": {"a": 11.884, "b": 4.042, "c": 14.425}, "sites": [["Bi", "4c", 0.0694, 0.25, 0.1069], ["Bi", "4c", 0.0949, 0.25, 0.5977], ["Sn", "4c", 0.2345, 0.25, 0.8428], ["S", "4c", 0.0221, 0.25, 0.7872], ["S", "4c", 0.0548, 0.25, 0.4069], ["S", "4c", 0.2614, 0.25, 0.2058], ["S", "4c", 0.3441, 0.25, 0.4839]], "relaxed_in": "r²SCAN+rVV10", "before_relaxation": {"source": "a guess, made by putting other elements into another crystal's structure, and relaxing or resizing it with learned potentials", "space_group": "Pnma", "cell": {"a": 12.369, "b": 4.037, "c": 14.785}, "sites": [["Bi", "4c", 0.0723, 0.25, 0.1006], ["Bi", "4c", 0.0715, 0.25, 0.605], ["Sn", "4c", 0.2215, 0.25, 0.8256], ["S", "4c", 0.0136, 0.25, 0.7865], ["S", "4c", 0.0701, 0.25, 0.4111], ["S", "4c", 0.2733, 0.25, 0.1968], ["S", "4c", 0.3652, 0.25, 0.4788]]}}, "values": {"formation_energy_eV_per_atom": -0.452, "energy_above_hull_meV_per_atom": 21, "cohesive_energy_eV_per_atom": 3.43, "band_gap_eV": 0.81, "gap_is_direct": false, "least_direct_gap_eV": 0.85, "density_g_per_cm3": 6.37, "volume_Å3_per_atom": 24.75, "magnetic_order": "none", "formation_energy_with_spin_orbit_eV_per_atom": -0.358, "band_gap_with_spin_orbit_eV": 0.45, "least_direct_gap_with_spin_orbit_eV": 0.51, "dimensions_of_bonding": 3, "is_polar": false, "nearest_neighbours_Å": {"Sn–S": 2.65, "Bi–S": 2.69}, "neighbours": {"Bi1": "6 S at 2.69 to 2.98 Å [BiS₆ octahedron, uneven bonds, angles 84 to 94°]", "Bi2": "7 S at 2.69 to 3.39 Å", "Sn": "5 S (1 at 2.65, 2 at 2.83 and 2 at 3.02 Å) [2 more S at 3.35 Å]", "S1": "1 Sn at 2.65 Å and 3 Bi (2 at 2.76 and 1 at 2.87 Å)", "S2": "3 Bi (2 at 2.69 and 1 at 2.79 Å)", "S3": "3 Bi (1 at 2.69 and 2 at 3.07 Å) and 2 Sn at 2.83 Å", "S4": "4 Bi (2 at 2.88, 1 at 2.98 and 1 at 3.39 Å) and 2 Sn at 3.02 Å"}, "shortest_distances_of_other_pairs_Å": {"Bi–Sn": 3.91}, "lowest_mixture_of_other_formulas": [{"formula": "Bi2S3", "space_group": "Pnma", "share_of_atoms": 0.714, "formation_energy_eV_per_atom": -0.454, "structure_is_from": "the Materials Project"}, {"formula": "SnS", "space_group": "Pnma", "share_of_atoms": 0.286, "formation_energy_eV_per_atom": -0.522, "structure_is_from": "the Materials Project"}], "energy_above_that_mixture_meV_per_atom": 21}, "measured": ["Measured on SnBi2S4 (hexagonal): band gap 0.54 eV."], "notes_on_the_results": {"notes": ["Through its 6 S, Bi1 shares edges with 6 Bi and 3 Sn, and corners with 3 Bi (Bi–S–Bi 130 to 177°) and 4 Sn. Through its 7 S, Bi2 shares a face with 1 Sn, edges with 6 Bi, and corners with 3 Bi and 4 Sn. Through its 5 S, Sn shares a face with 1 Bi, edges with 3 Bi and 2 Sn, and corners with 8 Bi.", "Learned potentials relaxed some other structures of this formula and put them higher, and DFT didn't calculate them, so one may still be lower.", "No moments survive from a start with parallel spins.", "The band gap is indirect, from a point near k = (0, 0, 0.32) to a point near k = (0.39, 0, 0). At their nearest, the two edges' k-points lie 0.25 Å⁻¹ apart. The least direct gap lies at a point near k = (0.33, 0, 0). Here k is in the reciprocal axes of the conventional cell."], "on_the_method": {"known_error": "On compounds with a large volume per atom in our tests, it missed measured formation enthalpies by 0.06 eV per atom and volumes by 1.7% on average. Its competing phases and elements may have used any of our builds. Put on one zero, their energies agreed within 0.13 meV per atom in nine of ten, but about one magnetic run in fifty ended in another state."}}, "run_times": {"relaxation_and_ground_state": ["The learned potential PET-MAD, first guess at the structure, which DFT may not use (28 atoms): 12 s on 4 vCPUs (AMD EPYC).", "r²SCAN+rVV10 single point, 2 runs (28 atoms): 13 s (12 k-points, spin-polarised) and 13 s (56 k-points) on 16 vCPUs (AMD EPYC).", "r²SCAN+rVV10 single point (28 atoms, 20 k-points): 18 s on 4 vCPUs (AMD EPYC).", "r²SCAN+rVV10 relaxation (28 atoms, 12 k-points, 9 steps): 23 s on 16 vCPUs (AMD EPYC).", "r²SCAN+rVV10 single point with band energies, 3 runs (28 atoms, 40 k-points): from 13 s (bands at 7 k-points) to 29 s (bands at 74 k-points) on 16 vCPUs (AMD EPYC), summing to 61 s.", "r²SCAN+rVV10+SOC single point with band energies (28 atoms, 20 k-points, bands at 14 k-points): 34 s on 16 vCPUs (AMD EPYC).", "Together these used 40 vCPU-minutes."]}}